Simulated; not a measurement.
{"formula": "YbGeBr4", "space_group": "P2/m", "property": "orbital make-up of the electronic states", "method": {"name": "r²SCAN+rVV10, with Löwdin's projections of the states", "program": "our DFT code", "known_error": "In our tests on 61 crystals, our DFT code and VASP agreed within 0.05 eV on a centre and 1 point on a share nine times in ten, but another choice of orbitals often changes a share by 10 to 60% of itself, and typically moves a centre by 0.1 eV, or by 0.3 for an early metal's d and 0.7 for a metal's p."}, "notes": ["Our DFT code projects the states on free atoms' orbitals, made orthogonal by Löwdin's method, and our own script averages over energy, so counts and shares are approximate.", "A shell's centre is the mean energy of the middle 80% of its filled states, over all its element's atoms, and its marks are the means around their 10% and 90% points. Its count includes its share of the bonds, so a formally empty shell has one too.", "Energies are from the valence-band top, and states are counted down to −12 eV, or −17 for Yb 5d, Ge 4s, Ge 4p and Br 4p. A shell may have gaps between its marks, so its centre is a mean and needn't be a level. Weight in a distant band can pull a mark far out, and the centre too.", "The shares of the highest filled and the lowest empty state are means over any states that are degenerate with them. Those within 0.3 eV can differ, since a flatter band nearby can outweigh that state.", "The rest of the states lies in shells that aren't named, such as most elements' outer s, or in no orbital, as between the atoms. Most metals' empty p shells aren't projected on, so their neighbours' counts and shares take in part of that weight.", "The d shell of Yb is wide enough to take in part of the neighbours' states, so its weight in the filled states can be too high.", "These states are calculated without spin–orbit coupling, which would split Br 4p and Yb 4f, and could mix or swap the make-up of the band edges.", "The remaining notes are on the crystal's structure and ground state.", "r²SCAN binds trivalent Yb too weakly, by about 0.6 eV for each Yb atom beyond its usual error, and divalent YbCl₂ by 0.4, in our tests against measurement.", "r²SCAN puts ytterbium's filled 4f states too high, so the real gap may be much wider than r²SCAN's.", "With spin–orbit coupling a gap in r²SCAN+rVV10 is usually too narrow, so it needn't be nearer the real one than the gap without."], "values": {"filled_shells": {"Yb 5d": {"electrons_per_atom": 1.0, "centre_eV": -5.36, "lower_mark_eV": -7.6, "upper_mark_eV": -3.8}, "Yb 4f": {"electrons_per_atom": 13.9, "centre_eV": -0.1, "lower_mark_eV": -0.2, "upper_mark_eV": 0.0}, "Ge 4s": {"electrons_per_atom": 1.9, "centre_eV": -8.58, "lower_mark_eV": -10.4, "upper_mark_eV": -3.1}, "Ge 4p": {"electrons_per_atom": 1.4, "centre_eV": -6.0, "lower_mark_eV": -6.6, "upper_mark_eV": -4.4}, "Br 4p": {"electrons_per_atom": 5.3, "centre_eV": -5.07, "lower_mark_eV": -6.4, "upper_mark_eV": -4.0}}, "shares_within_0.3_eV_of_the_valence_band_top_percent": {"Yb 4f": 99, "Br 4p": 1}, "shares_within_0.3_eV_of_the_conduction_band_bottom_percent": {"Ge 4p": 69, "Br 4p": 13, "Yb 4f": 7, "Yb 5d": 1, "the rest": 10}, "shares_of_the_highest_filled_state_percent": {"Yb 4f": 98, "Br 4p": 2}, "shares_of_the_lowest_empty_state_percent": {"Ge 4p": 74, "Br 4p": 12, "Yb 5d": 3, "the rest": 11}}, "structure": {"cell": {"a": 6.282, "b": 4.097, "c": 7.064, "beta": 89.94}, "sites": [["Yb", "1a", 0, 0, 0], ["Ge", "1f", 0, 0.5, 0.5], ["Br", "2m", 0.2515, 0, 0.3374], ["Br", "2n", 0.2558, 0.5, 0.8296]], "relaxed_in": "r²SCAN+rVV10", "starting_structure": "a calculated one from the Open Quantum Materials Database"}, "ground_state": {"method": "r²SCAN+rVV10", "program": "our DFT code", "energy_above_hull_meV_per_atom": 68, "magnetic_order": "none"}, "notes_on_the_results": {"notes": ["The remaining notes are on the crystal's structure and ground state.", "Spin–orbit coupling takes the ground state's density of states at the Fermi level from 0.00 to 1.55 per eV per atom."]}, "run_times": {"this_property": ["Our DFT code, r²SCAN+rVV10 single point with density of states (6 atoms, 140 k-points, 1,008-point k-mesh for the density of states): 15 s on 16 vCPUs (Intel Xeon)."]}}